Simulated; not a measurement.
{"formula": "Y2MgRh3Ge4", "space_group": "P-4m2", "property": "optical response and colour of a metal", "method": {"name": "r²SCAN", "program": "dft", "known_error": "In our tests on 21 metals, its reflectance near 633 nm missed the measured one by 4 percentage points in the median, but by 19 to 28 in copper, TiN and AuAl₂, and in an earlier test by 38 in VN."}, "notes": ["The spectrum is that of independent particles, without local fields or spin–orbit coupling. The free electrons' damping isn't calculated, but taken as 0.1 eV. The transitions between bands are smeared by 0.1 eV, and their lifetimes, which would smooth peaks and dips, are left out.", "A reflectance is a flat surface's at normal incidence, and the colour is that of its mirror reflection in daylight. They and ε are means over polarisations. The film is free-standing and has that mean ε, and the sunlight is AM1.5G. The sphere is far smaller than the wavelength, and a value for a range is a mean over photon energy.", "The lowest plasmon is taken as the first energy at which ε₁ rises through zero with an ε₂ under 2, or under 5 if that zero is sharp. The strongest peak of energy loss can lie far higher. Over 8 eV ε₁ often grazes zero, so the plasmon can be many eV wide, and another zero could have counted. Its energy hasn't been tested against measurement."], "structure": {"cell": {"a": 4.166, "c": 10.492}, "sites": [["Y", "2g", 0, 0.5, 0.2618], ["Mg", "1a", 0, 0, 0], ["Rh", "1b", 0.5, 0.5, 0], ["Rh", "2g", 0, 0.5, 0.6218], ["Ge", "1c", 0.5, 0.5, 0.5], ["Ge", "1d", 0, 0, 0.5], ["Ge", "2g", 0, 0.5, 0.8513]], "relaxed_in": "r²SCAN", "starting_structure": "a calculated one from the Alexandria database"}, "values": {"unscreened_plasma_energy_of_free_electrons_eV": 4.37, "least_unscreened_plasma_energy_over_polarisations_eV": 2.75, "polarisation_of_plasmon_and_onset": "across c", "lowest_plasmon_eV": 16.26, "interband_onset_eV": null, "reflectance_percent": {"450 nm": 41, "550 nm": 42, "633 nm": 53, "650 nm": 54}, "permittivity_at_633_nm": {"ε1": -4.3, "ε2": 11}, "interband_ε2": {"0.5 eV": 73, "0.75 eV": 53, "1 eV": 30, "1.25 eV": 21, "1.5 eV": 16, "2 eV": 10, "3 eV": 9.5, "5 eV": 7.9}, "plasmonic_quality_−ε1/ε2_at_633_nm": 0.39, "colour_CIELAB": {"L*": 72, "a*": 7, "b*": 3, "C*": 8}, "sunlight_absorbed_by_an_opaque_piece_percent": 41, "daylight_through_a_10_nm_film_percent": 41, "width_of_hyperbolic_range_eV": 0.0, "absorption_of_a_small_sphere_in_water_um2_per_um3": {"400 to 700 nm": 23, "700 to 1350 nm": 6.7}, "mean_interband_ε2_from_800_to_2500_nm": 35}, "ground_state": {"method": "r²SCAN", "program": "dft", "energy_above_hull_meV_per_atom": 77, "magnetic_order": "none"}, "notes_on_the_results": {"notes": ["The free electrons' plasma energy is 4.37 eV (5.0 across c and 2.8 along c). The plasmon is given for light polarised across c, where the crystal conducts best. That polarisation's ε₁ first rises through zero at 2.21 eV, but with an ε₂ of 8.9 that is too damped to count as a plasmon. The lowest zero that is sharp, or has little loss, is the plasmon at 16.26 eV.", "For light polarised across c, the ε₂ of the transitions between bands is already over 1 at 0.3 eV, the lowest energy that is looked at, so no onset is given. A clear window, in which it stays under 1 just above the plasmon, is looked for only where the plasmon lies under 5 eV.", "At 633 nm, depending on the polarisation, it reflects 50% across c and 59% along c, a contrast of 9 points.", "The absorption of a small sphere of it in water has no strong, clear peak between 0.5 and 5 eV, but rises to 50 μm² per μm³ by 5 eV. The sphere's plasmon needs ε₁ near −3.5 and a small ε₂.", "From 4.83 eV to 5.71 eV, ε₁ is negative for one polarisation and positive for another, and that is the widest of several such stretches. But to count as hyperbolic it has to be larger in size than ε₂ in both, and no such range is 0.05 eV wide. Within that stretch it comes nearest at 5.56 eV, where ε is 2.1 + 7.1i across c and −0.58 + 7.2i along c."]}, "run_times": {"this_property": ["r²SCAN single point with independent-particle optics (10 atoms, 384 k-points, 192-point k-mesh for the optics, 152 bands, k·p interpolation between the k-points): 92 s on 4 vCPUs (AMD EPYC)."]}}